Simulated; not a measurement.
{"subject": "Diffusion of one Ru adatom on Ru(0001) with Ge in a quarter of its top layer", "series": ["Adatoms on Ru(0001) with Ge in a quarter of its top layer, in which the adatom changes", "Ru adatoms on Ru(0001), with a solute in a quarter of its top layer, in which the solute changes"], "substrate": "The cell has Ru₆₀Ge₄ and one adatom, in 10.76 × 10.76 Å at 60°, and is 21.9 Å high. It was cut from the hcp crystal (a = 2.691 Å in PBEsol, and r²SCAN+rVV10's c/a of 1.577), with close-packed rows along x, and its lowest 32 atoms are held. The added element's arrangement is a chosen model, p(2×2), and wasn't compared with others, such as mixed, clustered or misfitted ones. The clean slab was relaxed in each semilocal method, also from one random shake, which found nothing lower by over 0.02 eV. No other reconstruction was tried, whatever the real face does.", "method": {"PBEsol": "Plane-wave PAW in the DFT code, with a cutoff of 420 eV (the middle of a smooth one), 3 × 3 k-points centred on Γ, Gaussian smearing of 0.15 eV extrapolated to zero, and a dipole correction. Spin is collinear, with a free moment. Each site and saddle is converged to 0.03 eV/Å on DFT's own forces, and each saddle's DFT curvature along its path is negative or nearly zero, unless a doubt says otherwise. Forces had an SCF tolerance of 1e-6 eV an atom, which is looser than the default. Each energy had the default, and the program's search for lower electronic states. In a magnetic slab that search keeps the order of the slab's moments.", "r²SCAN+rVV10": "Converged in the same way at its own lattice constant (+0.2%), with a cutoff of 450 eV. Its points began at PBEsol's, and it had no search of its own for other sites or paths.", "RPBE": "Converged in the same way at its own lattice constant (+1.6%), with a cutoff of 420 eV. Its points began at PBEsol's, and it had no search of its own for other sites or paths.", "search": "The learned potential PET-MAD-S v1.6.0 and then PET-OMAD-S v1.0.0, corrected to this case's 25 PBEsol points, proposed the structures. From 9 unlike places it found 4 sites and traced 6 paths between sites, and 5 exchanges with one surface atom, of which DFT followed the lowest if it came within about 0.6 eV of the hops. Every energy here is DFT's, but which sites a saddle joins, and the stability of each point in other directions, rest on that corrected potential.", "left_out": "The energies have no zero-point or thermal part, and no spin–orbit coupling. The cell is neutral, and the surface has no defects but those named."}, "known_errors": ["No measurement on a strained, capped, alloyed or partly covered metal was compared. Against 87 measured barriers on flat faces, mostly of metals, r²SCAN+rVV10's median error is 26% (0.08 eV), more often too high than too low, which misses our mark of 20%. Between cases that share an adatom or a substrate and differ by over 0.1 eV, it has the right order in 169 of 186 pairs, with a mean error of 47% of the mean difference. The measurements have errors too, and those of different laboratories sometimes differ severalfold. On the 67 that all three have, the median errors are 25% in r²SCAN+rVV10, 26% in PBEsol and 19% in RPBE.", "Against 26 measured adsorption energies of metal atoms, nearly all on metals, r²SCAN+rVV10's median error is 26% (0.53 eV; always guessing the measured median gives 15%), and it binds too strongly in 21. That misses our mark of 10%.", "A harder search from other starts, begun on another potential, was made for 24 random cases of this sort. It changed none of 31 barriers by over 0.03 eV, and 2 more had a value in only one of the searches. Rearranged structures are only met by chance, and it met one over 0.1 eV below the usual search's lowest in 1 of those cases. In one its lowest site was 1.6 eV (20%) higher.", "In 15 random cases on flat metals, two more layers with a finer k-mesh and more vacuum changed barriers by a mean of 0.01 eV (2% of their mean size) and at most 0.03 eV, and adsorption energies by a mean of 0.04 eV (1% or less of their mean size) and at most 0.14 eV. In 1 case the larger cell gave no barrier. In one more the two cells' lowest sites were unlike structures, 2.8 eV apart.", "In 11 random cases on flat metals, a wider cell changed barriers by a mean of 0.01 eV (3% of their mean size) and at most 0.07 eV, and adsorption energies by a mean of 0.04 eV (1% of their mean size) and at most 0.11 eV. In one more the two cells' lowest sites were unlike structures, 1.1 eV apart."], "meanings": "An adsorption energy is from the clean slab and the free atom, and is negative where the atom binds. A barrier for hopping is the highest saddle on the lowest route that was found from the adatom's lowest site to a copy of it, less that site's energy. A structure counts as rearranged, and not as a site, if an atom of the slab has left its place, or if the adatom lies over 2 Å below where it would touch the slab from above (by covalent radii). In an exchange the adatom takes a surface atom's place, and that atom becomes the adatom. Its barrier also counts from the lowest site.", "doubts": ["Some of these results are doubtful; see the notes after them."], "energies_eV": {"barrier for hopping, in the easiest direction": {"PBEsol": 0.572, "r²SCAN+rVV10": 0.456, "RPBE": 0.504}, "barrier for exchange with a surface atom": {"PBEsol": 0.74, "r²SCAN+rVV10": 0.826, "RPBE": 0.663}, "adsorption energy": {"PBEsol": -5.88, "r²SCAN+rVV10": -4.728, "RPBE": -4.425}, "energy after an exchange, from the adatom's lowest site": {"PBEsol": -2.073}}, "agreement_between_methods": ["The barrier for hopping spans 0.116 eV among these 3 methods, or 23% of their mean size.", "The adsorption energy spans 1.455 eV among these 3 methods, or 29% of their mean size.", "Of the easiest hop and exchange, the easiest hop is lower in PBEsol, r²SCAN+rVV10 and RPBE.", "They agree on the sign of each energy that more than one of them gives."], "rates_per_second": {"about": "At 25, 100, 250 and 400 °C, for crossing one copy of that saddle from the site that its barrier counts from, by transition-state theory with no tunnelling or recrossing. Every method takes PBEsol's prefactors, which treat the adatom alone, on a held slab, as a quantum harmonic oscillator. The prefactors haven't been checked against measurements, and an error of 0.1 eV in a barrier changes a rate 49-fold at 25 °C and 5.6-fold at 400 °C.", "hopping, in the easiest direction": {"prefactor": "4.2e12, 4.2e12, 4.2e12, 4.1e12 (from vibrations of 3.6, 4.5 and 6.3 THz at the site, and 3.9 and 6.3 THz across the saddle)", "PBEsol": "9.0e2, 7.9e4, 1.3e7, 2.2e8", "r²SCAN+rVV10": "8.3e4, 2.9e6, 1.7e8, 1.6e9", "RPBE": "1.3e4, 6.5e5, 5.8e7, 7.0e8", "fastest_over_slowest": "91, 37, 13, 7.4"}, "exchange with a surface atom": {"prefactor": "4.2e12, 4.2e12, 4.2e12, 4.1e12 (assumed to be that for hopping in the easiest direction, so these rates may be tenfold off or more)", "PBEsol": "1.3e0, 4.2e2, 3.1e5, 1.2e7", "r²SCAN+rVV10": "4.6e-2, 2.9e1, 4.6e4, 2.7e6", "RPBE": "2.6e1, 4.6e3, 1.7e6, 4.5e7", "fastest_over_slowest": "5.7e2, 1.6e2, 37, 17"}}, "routes_in_PBEsol": {"barrier for hopping, in the easiest direction": "Routes of this height span the whole plane. On the corrected potential one of them has 4 moves, of 1.5, 1.7, 1.7 and 1.5 Å, and advances by (5.4, 0.0) Å.", "barrier for exchange with a surface atom": "On the corrected potential the Ge atom that is pushed out ends 2.6 Å from where the adatom was."}, "sites_and_saddles_in_PBEsol": {"lowest site": {"place": "an hcp hollow (above an atom of the second layer)", "nearest_neighbours_A": "2 Ru at 2.32, 1 Ge at 2.36", "height_over_the_clean_slab's_outermost_atom_A": 1.42, "most_displaced_atom_of_the_slab": "Ge, by 0.39 Å", "adatom's_Bader_charge_e": -0.12, "adatom's_Hirshfeld_moment_muB": 0.0, "change_in_the_work_function_eV": -0.28, "atoms_around_the_adatom_A": "Ru 0.00 0.00 0.00; Ru -1.54 -0.79 -1.55; Ru -0.09 1.73 -1.55; Ge 1.63 -0.94 -1.42; Ru -0.04 -3.07 -1.58; Ru 2.64 1.57 -1.58; Ru -2.79 1.61 -1.59; Ru -0.06 0.04 -3.65"}, "saddle of the hop": {"energy_over_the_lowest_site_eV": 0.572, "place": "a bridge", "nearest_neighbours_A": "2 Ru at 2.28", "height_over_the_clean_slab's_outermost_atom_A": 1.51, "most_displaced_atom_of_the_slab": "Ru, by 0.21 Å", "adatom's_Bader_charge_e": -0.08, "adatom's_Hirshfeld_moment_muB": 0.0, "change_in_the_work_function_eV": -0.31, "adatom's_rough_share_of_the_motion_along_the_path": 0.86, "atoms_around_the_adatom_A": "Ru 0.00 0.00 0.00; Ru -0.89 1.28 -1.66; Ru 0.67 -1.41 -1.66; Ge 1.96 1.14 -1.39; Ru -2.10 -1.21 -1.63; Ru -0.78 -0.45 -3.76; Ru 3.29 -1.21 -1.67; Ru 0.59 3.46 -1.67; Ge -0.87 -3.60 -1.51; Ge -3.56 1.06 -1.51"}, "saddle of the exchange": {"energy_over_the_lowest_site_eV": 0.74, "nearest_neighbours_A": "1 Ru at 2.27, 1 Ru at 2.29, 1 Ge at 2.29", "height_over_the_clean_slab's_outermost_atom_A": 0.83, "most_displaced_atom_of_the_slab": "Ge, by 1.21 Å, with its neighbours 1 Ru at 2.29, 1 Ru at 2.38, 1 Ru at 2.39, 1 Ru at 2.73 Å", "adatom's_Bader_charge_e": -0.13, "adatom's_Hirshfeld_moment_muB": 0.0, "change_in_the_work_function_eV": 0.02, "adatom's_rough_share_of_the_motion_along_the_path": 0.64, "atoms_around_the_adatom_A": "Ru 0.00 0.00 0.00; Ru -1.72 -1.09 -1.00; Ru 1.71 -1.14 -1.00; Ge 0.02 2.29 0.07; Ru -0.03 -0.05 -2.96; Ru 2.40 1.49 -0.99; Ru -2.53 1.47 -0.98; Ru 0.00 -3.18 -1.01; Ru 1.26 2.26 -3.07; Ru -1.36 2.23 -3.07; Ru 2.65 -0.04 -3.09; Ru -2.75 -0.05 -3.09; Ru 1.31 -2.45 -3.11; Ru -1.40 -2.45 -3.11"}, "end of the exchange": {"energy_over_the_lowest_site_eV": -2.073, "nearest_neighbours_A": "1 Ge at 2.46, 2 Ru at 2.56, 2 Ru at 2.57, 1 Ru at 2.65, 2 Ru at 2.67, 2 Ru at 2.89", "height_over_the_clean_slab's_outermost_atom_A": -0.16, "most_displaced_atom_of_the_slab": "Ge, by 2.27 Å, with its neighbours 2 Ru at 2.44, 1 Ru at 2.46 Å", "place": "in the place of the atom that it pushed out", "adatom's_Bader_charge_e": -0.09, "adatom's_Hirshfeld_moment_muB": 0.0, "change_in_the_work_function_eV": 0.03, "atoms_around_the_adatom_A": "Ru 0.00 0.00 0.00; Ge -1.46 0.84 1.80; Ru 1.25 0.84 -2.07; Ru -0.10 -1.50 -2.07; Ru 1.24 -2.25 -0.02; Ru 2.57 0.05 -0.02; Ru -1.45 0.83 -2.06; Ru 1.25 2.36 -0.02; Ru -1.42 -2.27 -0.02; Ru -1.44 2.50 0.02; Ru -2.89 -0.01 0.02; Ru 2.60 -1.50 -2.08; Ru -2.78 -1.51 -2.09; Ru -0.09 3.16 -2.09; Ru -0.10 0.05 -4.20"}, "other site 1": {"energy_over_the_lowest_site_eV": 0.097, "place": "an hcp hollow (above an atom of the second layer)", "nearest_neighbours_A": "3 Ru at 2.34", "height_over_the_clean_slab's_outermost_atom_A": 1.54, "most_displaced_atom_of_the_slab": "Ru, by 0.16 Å", "adatom's_Bader_charge_e": -0.05, "adatom's_Hirshfeld_moment_muB": 0.0, "change_in_the_work_function_eV": -0.38, "atoms_around_the_adatom_A": "Ru 0.00 0.00 0.00; Ru 1.46 -0.84 -1.63; Ru -1.46 -0.84 -1.63; Ru 0.00 1.69 -1.63; Ge 2.75 1.59 -1.53; Ge 0.00 -3.17 -1.53; Ge -2.75 1.59 -1.54; Ru 0.00 0.00 -3.78"}}, "clean_surface": {"work_function_eV": {"PBEsol": 4.81, "r²SCAN+rVV10": 4.82, "RPBE": 4.52}, "top_layer's_d_band_centre_from_the_Fermi_level_eV": {"PBEsol": {"Ru": -1.43}}, "largest_Hirshfeld_moment_of_an_atom_muB": {"PBEsol": 0.0, "r²SCAN+rVV10": 0.67, "RPBE": 0.0}}, "free_atom": {"moment_muB": {"PBEsol": 4.0, "r²SCAN+rVV10": 4.0, "RPBE": 4.0}}, "notes_on_the_results": {"doubts": ["The clean slab is magnetic in r²SCAN+rVV10 (up to 0.67 μB on an atom), but not in PBEsol and RPBE. That magnetism may be an error of the functional, which its values then carry."]}, "run_times": ["r²SCAN+rVV10 relaxation of a bulk metal in the DFT code (2 atoms): 12 s on 8 vCPUs (AMD EPYC).", "r²SCAN+rVV10 relaxation of a clean slab (64 atoms): 865 s on 16 vCPUs (AMD EPYC).", "PBEsol relaxation of a bulk metal in the DFT code (2 atoms): 8 s on 8 vCPUs (AMD EPYC).", "PBEsol relaxation of a clean slab, 2 runs (64 atoms): 64 to 303 s each on 16 vCPUs (AMD EPYC).", "search for sites and paths on the learned potential PET-MAD-S v1.6.0 (65 atoms): 557 s on 8 vCPUs (AMD EPYC).", "PBEsol single points that steer the search in the DFT code, 6 runs (65 atoms): 90 to 195 s each on 16 vCPUs (AMD EPYC).", "search for sites and paths on the learned potential PET-OMAD-S v1.0.0, corrected to the DFT points so far, 2 runs (65 atoms): 504 to 668 s each on 8 vCPUs (AMD EPYC).", "PBEsol points that settle a minimum, and its search for lower states, in the DFT code, 3 runs (65 atoms): 370 to 796 s each on 16 vCPUs (AMD EPYC, Intel Xeon).", "PBEsol points that settle a saddle, and its search for lower states, in the DFT code, 2 runs (65 atoms): 578 to 587 s each on 16 vCPUs (AMD EPYC).", "PBEsol single point of a clean slab, with the search for lower states, in the DFT code (64 atoms): 290 s on 16 vCPUs (AMD EPYC).", "PBEsol states of a free atom in the DFT code (1 atoms): 14 s on 8 vCPUs (AMD EPYC).", "PBEsol single points for the adatom's vibrations in the DFT code, 2 runs (65 atoms): 170 to 174 s each on 16 vCPUs (AMD EPYC).", "r²SCAN+rVV10 single point of a clean slab, with the search for lower states, in the DFT code (64 atoms): 343 s on 16 vCPUs (AMD EPYC).", "r²SCAN+rVV10 states of a free atom in the DFT code (1 atoms): 40 s on 8 vCPUs (AMD EPYC).", "r²SCAN+rVV10 points that settle a minimum, and its search for lower states, in the DFT code, 2 runs (65 atoms): 1,243 to 1,252 s each on 16 vCPUs (AMD EPYC).", "r²SCAN+rVV10 points that settle a saddle, and its search for lower states, in the DFT code, 2 runs (65 atoms): 1,180 to 2,121 s each on 16 vCPUs (AMD EPYC).", "RPBE relaxation of a bulk metal in the DFT code (2 atoms): 8 s on 8 vCPUs (AMD EPYC).", "RPBE relaxation of a clean slab, 2 runs (64 atoms): 93 to 501 s each on 16 vCPUs (AMD EPYC).", "RPBE single point of a clean slab, with the search for lower states, in the DFT code (64 atoms): 395 s on 16 vCPUs (AMD EPYC).", "RPBE states of a free atom in the DFT code (1 atoms): 16 s on 8 vCPUs (AMD EPYC).", "RPBE points that settle a minimum, and its search for lower states, in the DFT code, 2 runs (65 atoms): 297 to 449 s each on 16 vCPUs (AMD EPYC).", "RPBE points that settle a saddle, and its search for lower states, in the DFT code, 2 runs (65 atoms): 458 to 747 s each on 16 vCPUs (AMD EPYC)."]}